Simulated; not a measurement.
{"formula": "HfAu6Zn6", "space_group": "P6/mmm", "property": "plasma frequency and Fermi velocity", "method": {"name": "r²SCAN", "program": "The DFT code and BoltzTraP2 26.3.1", "known_error": "In our tests on 28 metals, its plasma frequencies missed the measured ones by 13% in the median and were mostly too high, most of all in the magnets Fe and FeSn, at 1.7 and 2.6 times the measured."}, "notes": ["BoltzTraP2 interpolated the bands from 520 irreducible k-points. The sums over the Fermi surface are at 300 K, without spin–orbit coupling. The plasma frequency is Drude's, unscreened. All electrons are taken to have one mean free path λ, which isn't calculated. Correlations that make electrons heavier are left out."], "values": {"plasma_frequency_eV": 3.9, "rms_fermi_velocity_1e5_m_per_s": 6.65, "resistivity_times_mean_free_path_1e-16_ohm_m2": 24.4, "lowest_plasma_frequency_eV": 3.38, "highest_plasma_frequency_eV": 4.77, "resistivity_times_mean_free_path_along_best_axis_1e-16_ohm_m2": 16.7, "resistivity_times_mean_free_path_along_worst_axis_1e-16_ohm_m2": 31.7}, "structure": {"cell": {"a": 5.178, "c": 8.999}, "sites": [["Hf", "1a", 0, 0, 0], ["Au", "2c", "1/3", "2/3", 0], ["Au", "2d", "1/3", "2/3", 0.5], ["Au", "2e", 0, 0, 0.3314], ["Zn", "6i", 0.5, 0, 0.2507]], "relaxed_in": "r²SCAN", "starting_structure": "a calculated one from the Alexandria database"}, "ground_state": {"method": "r²SCAN", "program": "dft", "energy_above_hull_meV_per_atom": 19, "magnetic_order": "none"}, "notes_on_the_results": {"notes": ["The plasma frequency is 3.38 eV in the ab plane and 4.77 along c, with a root mean square of 3.90. On their own k-mesh, these sums have 0.21 states per eV and atom at the Fermi level.", "The resistivity times λ is 31.7 × 10⁻¹⁶ Ω m² in the ab plane and 16.7 along c, with a harmonic mean of 24.4."]}, "run_times": {"this_property": ["r²SCAN single point with band energies (13 atoms, 320 k-points, bands at 48 k-points): 43 s on 4 vCPUs (Intel Xeon).", "r²SCAN single point with band energies, 6 runs (13 atoms, 320 k-points): from 12 s (bands at 222 k-points) to 35 s (bands at 320 k-points) on 16 vCPUs, summing to 2.6 min.", "BoltzTraP2, band interpolation and Boltzmann transport, 4 runs (13 atoms, 5 bands): from 4 s (222 irreducible k-points) to 9 s (520 irreducible k-points) on 4 vCPUs (AMD EPYC), summing to 27 s.", "Together these used 46 vCPU-minutes."]}}